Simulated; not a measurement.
{"formula": "Li3Al2", "space_group": "R-3m", "property": "relaxed structure and ground state", "method": {"name": "revPBE+D3", "program": "dft", "in_general": "The crystal is relaxed with density functional theory in a plane-wave PAW code, using revPBE+D3, with spin. That is revPBE, a GGA functional, with the D3(BJ) correction for dispersion forces. DFT starts from a learned potential's guess (PET-MAD or PET-OMat) where that lies near the starting structure, and from the starting structure too where the guess goes far. A few collinear magnetic orders are tried wherever a moment survives, and the relaxation keeps the starting symmetry unless such an order lowers it. All this is at 0 K, for perfectly ordered crystals, without zero-point energy, spin–orbit coupling or a Hubbard U."}, "values": {"volume_Å3_per_atom": 14.51, "density_g_per_cm3": 1.71, "formation_energy_eV_per_atom": -0.22, "band_gap_eV": 0.0, "magnetic_order": "none"}, "structure": {"cell": {"a": 4.312, "c": 13.521}, "sites": [["Li", "3a", 0, 0, 0], ["Li", "6c", 0, 0, 0.4028], ["Al", "6c", 0, 0, 0.2]], "relaxed_in": "revPBE+D3", "starting_structure": "a calculated one from the Materials Project", "before_relaxation": {"space_group": "R-3m", "cell": {"a": 4.434, "c": 14.119}, "sites": [["Li", "3a", 0, 0, 0], ["Li", "6c", 0, 0, 0.4022], ["Al", "6c", 0, 0, 0.1964]]}}, "notes_on_the_results": {"notes": ["Relaxed Li₃Al₂: space group R-3m, 5 atoms in the primitive cell, 14.51 Å³ per atom, 1.71 g/cm³", "Neighbours: Li1 has 6 Li at 2.66 Å and 8 Al (2 at 2.70 and 6 at 3.07 Å). Li2 has 7 Li (1 at 2.63, 3 at 2.66 and 3 at 3.12 Å) and 7 Al (3 at 2.63, 1 at 2.74 and 3 at 3.05 Å). Al has 11 Li at 2.63 to 3.07 Å and 3 Al at 2.65 Å.", "Formation energy: −0.220 eV per atom, from bcc Li (space group Im-3m) and fcc Al (space group Fm-3m).", "Magnetism: no moments survive from a start with parallel spins.", "Band gap (revPBE+D3): none, so it is a metal. The density of states at the Fermi level, averaged over about 0.1 eV, is 0.18 per eV per atom."]}, "run_times": {"this_calculation": ["revPBE+D3 single point, 4 runs (5 atoms): from 3 s (448 k-points, light settings) to 6 s (1,600 k-points) on 4 vCPUs (Intel Xeon), summing to 17 s.", "revPBE+D3 relaxation, 2 runs (5 atoms): 7 s (675 k-points, 6 steps) and 8 s (1,600 k-points, 4 steps) on 4 vCPUs (Intel Xeon).", "revPBE+D3 single point with band energies (5 atoms, 675 k-points, bands at 292 k-points): 5 s on 4 vCPUs (Intel Xeon).", "s-dftd3, D3 dispersion energies at several volumes (5 atoms): 1 s on 4 vCPUs (Intel Xeon).", "Together these used 2.5 vCPU-minutes."]}}